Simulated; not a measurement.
{"series": "Ions by the loss of Me from MMe(CO)3, in the gas", "what_changes": "the central atom, M", "about": "These values are gathered from the members' own records, and the series may have further members that aren't given here. A pair of members is compared in the methods that have both. The methods disagree on it if two put it in opposite orders, each by more than any stated margin, and it's otherwise too close to tell if one is within that margin. Signs are counted likewise. A percentage is null where the mean size is within the margin. Agreement between methods doesn't show that they're right.", "quantities": [{"quantity": "the threshold at 0 K of dissociative attachment, with the electron on what is lost, in eV", "methods_and_checks": ["A threshold is the least energy that an electron has to bring for the parts at rest, with no barrier or resonance calculated, and a negative one means that the step gives out energy. Single points in PySCF, in a triple-zeta basis with diffuse functions (quadruple zeta for CCSD(T)), on ωB97X-D3(BJ) structures, with a shared spin–orbit shift and, unless the value is vertical, zero-point energy. A member may never have been made. Each ion has the lowest form that any start reached. Other isomers weren't searched for, and may lie lower. Thresholds of attachment aren't checked against measurements."], "members": [{"member": "e⁻ + MoMe(CO)3 → Mo(CO)3 + CH3⁻", "ωB97M-V": 1.71, "PBE0-D3(BJ)": 1.74, "r²SCAN-D4": 1.76, "B2GP-PLYP-D3(BJ)": 1.58, "CCSD(T)": 1.54}, {"member": "e⁻ + MnMe(CO)3 → Mn(CO)3 + CH3⁻", "note": "The methods disagree on the spin of MnMe(CO)3: the triplet is lower in PBE0-D3(BJ), by up to 0.04 eV. The relaxed MnMe(CO)3 is taken as the singlet in every method. ωB97M-V is 0.41 eV from CCSD(T) for this value, so the main value is unsure. Its own record has more doubts.", "ωB97M-V": 2.07, "PBE0-D3(BJ)": 1.93, "r²SCAN-D4": 2.27, "B2GP-PLYP-D3(BJ)": 3.04, "CCSD(T)": 2.48}, {"member": "e⁻ + CoMe(CO)3 → Co(CO)3 + CH3⁻", "note": "ωB97M-V is 0.54 eV from CCSD(T) for this value, so the main value is unsure. The double hybrid lies 1.13 eV outside the other functionals' range for this value. Either side may be wrong, as where one determinant describes a species badly. Its own record has more doubts.", "ωB97M-V": 1.55, "PBE0-D3(BJ)": 1.63, "r²SCAN-D4": 1.81, "B2GP-PLYP-D3(BJ)": 2.94, "CCSD(T)": 2.09}, {"member": "e⁻ + RhMe(CO)3 → Rh(CO)3 + CH3⁻", "ωB97M-V": 2.36, "PBE0-D3(BJ)": 2.38, "r²SCAN-D4": 2.34, "B2GP-PLYP-D3(BJ)": 2.45, "CCSD(T)": 2.43}, {"member": "e⁻ + IrMe(CO)3 → Ir(CO)3 + CH3⁻", "ωB97M-V": 2.81, "PBE0-D3(BJ)": 2.81, "r²SCAN-D4": 2.69, "B2GP-PLYP-D3(BJ)": 2.88, "CCSD(T)": 2.81}], "agreement": {"margin": 0.05, "all methods": {"on_each_member's_sign": {"agree": 5, "disagree": 0}, "on_each_pair's_order": {"agree": 5, "disagree": 5}}, "PBE0-D3(BJ) against ωB97M-V": {"on_each_member's_sign": {"agree": 5, "disagree": 0}, "on_each_pair's_order": {"agree": 10, "disagree": 0}, "mean_difference": -0.002, "mean_absolute_difference_as_percent_of_the_mean_size": 2.6, "mean_absolute_difference_in_changes_between_members_as_percent_of_their_mean_size": 14.8}, "r²SCAN-D4 against ωB97M-V": {"on_each_member's_sign": {"agree": 5, "disagree": 0}, "on_each_pair's_order": {"agree": 9, "disagree": 0, "too_close_to_tell": 1}, "mean_difference": 0.074, "mean_absolute_difference_as_percent_of_the_mean_size": 6.2, "mean_absolute_difference_in_changes_between_members_as_percent_of_their_mean_size": 30.9}, "B2GP-PLYP-D3(BJ) against ωB97M-V": {"on_each_member's_sign": {"agree": 5, "disagree": 0}, "on_each_pair's_order": {"agree": 5, "disagree": 5}, "mean_difference": 0.478, "mean_absolute_difference_as_percent_of_the_mean_size": 25.2, "mean_absolute_difference_in_changes_between_members_as_percent_of_their_mean_size": 124.3}, "CCSD(T) against ωB97M-V": {"on_each_member's_sign": {"agree": 5, "disagree": 0}, "on_each_pair's_order": {"agree": 8, "disagree": 1, "too_close_to_tell": 1}, "mean_difference": 0.17, "mean_absolute_difference_as_percent_of_the_mean_size": 11.3, "mean_absolute_difference_in_changes_between_members_as_percent_of_their_mean_size": 57.7}}}, {"quantity": "the threshold at 0 K of dissociative ionisation, in eV", "methods_and_checks": ["A threshold is the least energy that an electron has to bring for the parts at rest, with no barrier or resonance calculated, and a negative one means that the step gives out energy. Single points in PySCF, in a triple-zeta basis with diffuse functions (quadruple zeta for CCSD(T)), on ωB97X-D3(BJ) structures, with a shared spin–orbit shift and, unless the value is vertical, zero-point energy. A member may never have been made. Each ion has the lowest form that any start reached. Other isomers weren't searched for, and may lie lower. The check that follows covers only the members that are marked as within it. On 16 measured thresholds of dissociative ionisation (of halomethanes, three hydrides and three carbonyls), ωB97M-V is off by a mean of 0.25 eV (2.1%), which passes the limit of 3% that was set beforehand, as do its trends."], "members": [{"member": "e⁻ + MoMe(CO)3 → Mo(CO)3⁺ + CH3 + 2 e⁻", "ωB97M-V": 9.47, "PBE0-D3(BJ)": 9.74, "r²SCAN-D4": 9.83, "B2GP-PLYP-D3(BJ)": 9.78, "CCSD(T)": 9.68}, {"member": "e⁻ + MnMe(CO)3 → Mn(CO)3⁺ + CH3 + 2 e⁻", "note": "The methods disagree on the spin of MnMe(CO)3: the triplet is lower in PBE0-D3(BJ), by up to 0.04 eV. The relaxed MnMe(CO)3 is taken as the singlet in every method. ωB97M-V is 0.72 eV from CCSD(T) for this value, so the main value is unsure. Its own record has more doubts.", "ωB97M-V": 8.37, "PBE0-D3(BJ)": 8.54, "r²SCAN-D4": 9.44, "B2GP-PLYP-D3(BJ)": 9.45, "CCSD(T)": 9.08}, {"member": "e⁻ + CoMe(CO)3 → Co(CO)3⁺ + CH3 + 2 e⁻", "note": "ωB97M-V is 0.98 eV from CCSD(T) for this value, so the main value is unsure. CCSD(T) is unsure, since its triples move it by 1.36 eV for this value. Its own record has more doubts.", "ωB97M-V": 8.46, "PBE0-D3(BJ)": 8.77, "r²SCAN-D4": 9.49, "B2GP-PLYP-D3(BJ)": 9.88, "CCSD(T)": 9.44}, {"member": "e⁻ + RhMe(CO)3 → Rh(CO)3⁺ + CH3 + 2 e⁻", "ωB97M-V": 9.69, "PBE0-D3(BJ)": 9.83, "r²SCAN-D4": 9.93, "B2GP-PLYP-D3(BJ)": 10.02, "CCSD(T)": 9.89}, {"member": "e⁻ + IrMe(CO)3 → Ir(CO)3⁺ + CH3 + 2 e⁻", "ωB97M-V": 10.4, "PBE0-D3(BJ)": 10.5, "r²SCAN-D4": 10.52, "B2GP-PLYP-D3(BJ)": 10.58, "CCSD(T)": 10.46}], "agreement": {"margin": 0.05, "all methods": {"on_each_member's_sign": {"agree": 5, "disagree": 0}, "on_each_pair's_order": {"agree": 8, "disagree": 1, "too_close_to_tell": 1}}, "PBE0-D3(BJ) against ωB97M-V": {"on_each_member's_sign": {"agree": 5, "disagree": 0}, "on_each_pair's_order": {"agree": 10, "disagree": 0}, "mean_difference": 0.198, "mean_absolute_difference_as_percent_of_the_mean_size": 2.1, "mean_absolute_difference_in_changes_between_members_as_percent_of_their_mean_size": 10.4}, "r²SCAN-D4 against ωB97M-V": {"on_each_member's_sign": {"agree": 5, "disagree": 0}, "on_each_pair's_order": {"agree": 9, "disagree": 0, "too_close_to_tell": 1}, "mean_difference": 0.564, "mean_absolute_difference_as_percent_of_the_mean_size": 6.1, "mean_absolute_difference_in_changes_between_members_as_percent_of_their_mean_size": 50.9}, "B2GP-PLYP-D3(BJ) against ωB97M-V": {"on_each_member's_sign": {"agree": 5, "disagree": 0}, "on_each_pair's_order": {"agree": 9, "disagree": 1}, "mean_difference": 0.664, "mean_absolute_difference_as_percent_of_the_mean_size": 7.2, "mean_absolute_difference_in_changes_between_members_as_percent_of_their_mean_size": 61.4}, "CCSD(T) against ωB97M-V": {"on_each_member's_sign": {"agree": 5, "disagree": 0}, "on_each_pair's_order": {"agree": 10, "disagree": 0}, "mean_difference": 0.432, "mean_absolute_difference_as_percent_of_the_mean_size": 4.7, "mean_absolute_difference_in_changes_between_members_as_percent_of_their_mean_size": 44.4}}}, {"quantity": "the threshold at 0 K of dissociative attachment, with the electron on what remains, in eV", "methods_and_checks": ["A threshold is the least energy that an electron has to bring for the parts at rest, with no barrier or resonance calculated, and a negative one means that the step gives out energy. Single points in PySCF, in a triple-zeta basis with diffuse functions (quadruple zeta for CCSD(T)), on ωB97X-D3(BJ) structures, with a shared spin–orbit shift and, unless the value is vertical, zero-point energy. A member may never have been made. Each ion has the lowest form that any start reached. Other isomers weren't searched for, and may lie lower. Thresholds of attachment aren't checked against measurements."], "members": [{"member": "e⁻ + MoMe(CO)3 → Mo(CO)3⁻ + CH3", "note": "ωB97M-V is 0.45 eV from CCSD(T) for this value, so the main value is unsure.", "ωB97M-V": 0.68, "PBE0-D3(BJ)": 0.39, "r²SCAN-D4": 0.27, "B2GP-PLYP-D3(BJ)": 0.2, "CCSD(T)": 0.24}, {"member": "e⁻ + MnMe(CO)3 → Mn(CO)3⁻ + CH3", "note": "The methods disagree on the spin of MnMe(CO)3: the triplet is lower in PBE0-D3(BJ), by up to 0.04 eV. The relaxed MnMe(CO)3 is taken as the singlet in every method. The methods disagree on the spin of Mn(CO)3⁻: the singlet is lower in B2GP-PLYP-D3(BJ), by up to 0.24 eV. The relaxed Mn(CO)3⁻ is taken as the triplet in every method. Its own record has more doubts.", "ωB97M-V": 1.03, "PBE0-D3(BJ)": 0.5, "r²SCAN-D4": 0.47, "B2GP-PLYP-D3(BJ)": 2.35, "CCSD(T)": 1.21}, {"member": "e⁻ + CoMe(CO)3 → Co(CO)3⁻ + CH3", "note": "ωB97M-V is 0.41 eV from CCSD(T) for this value, so the main value is unsure. The double hybrid lies 1.65 eV outside the other functionals' range for this value. Either side may be wrong, as where one determinant describes a species badly. Its own record has more doubts.", "ωB97M-V": 0.33, "PBE0-D3(BJ)": 0.03, "r²SCAN-D4": -0.43, "B2GP-PLYP-D3(BJ)": -2.09, "CCSD(T)": -0.08}, {"member": "e⁻ + RhMe(CO)3 → Rh(CO)3⁻ + CH3", "ωB97M-V": 0.26, "PBE0-D3(BJ)": 0.0, "r²SCAN-D4": -0.32, "B2GP-PLYP-D3(BJ)": -0.3, "CCSD(T)": 0.1}, {"member": "e⁻ + IrMe(CO)3 → Ir(CO)3⁻ + CH3", "ωB97M-V": 0.43, "PBE0-D3(BJ)": 0.15, "r²SCAN-D4": -0.15, "B2GP-PLYP-D3(BJ)": 0.05, "CCSD(T)": 0.26}], "agreement": {"margin": 0.05, "all methods": {"on_each_member's_sign": {"agree": 2, "disagree": 3}, "on_each_pair's_order": {"agree": 8, "disagree": 1, "too_close_to_tell": 1}}, "PBE0-D3(BJ) against ωB97M-V": {"on_each_member's_sign": {"agree": 3, "disagree": 0, "too_close_to_tell": 2}, "on_each_pair's_order": {"agree": 9, "disagree": 0, "too_close_to_tell": 1}, "mean_difference": -0.332, "mean_absolute_difference_as_percent_of_the_mean_size": 60.8, "mean_absolute_difference_in_changes_between_members_as_percent_of_their_mean_size": 29.6}, "r²SCAN-D4 against ωB97M-V": {"on_each_member's_sign": {"agree": 2, "disagree": 3}, "on_each_pair's_order": {"agree": 9, "disagree": 1}, "mean_difference": -0.578, "mean_absolute_difference_as_percent_of_the_mean_size": 105.9, "mean_absolute_difference_in_changes_between_members_as_percent_of_their_mean_size": 38.1}, "B2GP-PLYP-D3(BJ) against ωB97M-V": {"on_each_member's_sign": {"agree": 2, "disagree": 2, "too_close_to_tell": 1}, "on_each_pair's_order": {"agree": 9, "disagree": 1}, "mean_difference": -0.504, "mean_absolute_difference_as_percent_of_the_mean_size": 189.0, "mean_absolute_difference_in_changes_between_members_as_percent_of_their_mean_size": 405.3}, "CCSD(T) against ωB97M-V": {"on_each_member's_sign": {"agree": 4, "disagree": 1}, "on_each_pair's_order": {"agree": 8, "disagree": 1, "too_close_to_tell": 1}, "mean_difference": -0.2, "mean_absolute_difference_as_percent_of_the_mean_size": 49.8, "mean_absolute_difference_in_changes_between_members_as_percent_of_their_mean_size": 78.8}}}]}